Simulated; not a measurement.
{"formula": "Hf6BBi2", "space_group": "P-62m", "property": "electric field gradients and quadrupole couplings", "method": {"name": "r²SCAN", "program": "dft", "known_error": "In our tests on 74 crystals, 83 quadrupole couplings of various elements lay typically 10% from the measured ones, and within 25% four times in five, though small ones can be far off."}, "notes": ["The gradients are for atoms at rest. Vzz is the tensor's principal value of largest size. A coupling is the size of eQVzz/h, for the isotope's tabulated quadrupole moment Q (Stone, IAEA, INDC(NDS)-0833, 2021, and for Bi arXiv:2503.19488). A site's number counts its element's sites in the structure's order. The gradients are calculated with harder PAW data than usual, which can change the gradients at elements other than Bi by about a tenth.", "Spin–orbit coupling is left out, which can move the gradients at and beside Hf and Bi. In our tests it moved some heavy elements' by next to nothing, and Bi's in Bi₂Se₃ by over half."], "caution": "Some of these results are doubtful; see the notes after them.", "structure": {"cell": {"a": 7.551, "c": 3.746}, "sites": [["Hf", "3f", 0.3791, 0, 0], ["Hf", "3g", 0.7743, 0, 0.5], ["B", "1a", 0, 0, 0], ["Bi", "2d", "1/3", "2/3", 0.5]], "relaxed_in": "r²SCAN", "starting_structure": "a guess, made by putting other elements into a structure that a learned potential had relaxed, and scaling its cell"}, "values": {"sites": {"Hf1": {"Vzz_1e21_V_per_m2": 15.2, "asymmetry": 0.37, "isotope": "177Hf", "quadrupole_coupling_size_MHz": 1235, "highest_NQR_line_MHz": 261}, "Hf2": {"Vzz_1e21_V_per_m2": -4.16, "asymmetry": 0.91, "isotope": "177Hf", "quadrupole_coupling_size_MHz": 339, "highest_NQR_line_MHz": 66.2}, "B": {"Vzz_1e21_V_per_m2": -0.95, "asymmetry": 0.0, "isotope": "11B", "quadrupole_coupling_size_MHz": 0.932, "highest_NQR_line_MHz": 0.466}, "Bi": {"Vzz_1e21_V_per_m2": -3.51, "asymmetry": 0.0, "Vzz_axis": "along c", "isotope": "209Bi", "quadrupole_coupling_size_MHz": 35.8, "highest_NQR_line_MHz": 5.96}}}, "ground_state": {"method": "r²SCAN", "program": "dft", "energy_above_hull_meV_per_atom": 0, "magnetic_order": "none"}, "notes_on_the_results": {"notes": ["By Löwdin's projections, Bi's p orbital along the axis of Vzz holds 1.21 electrons, and the two across it 1.22 each on average. These counts move charge from anions to cations, so they compare only between sites with like neighbours, and to about 0.03 electron. In our tests an imbalance of under 0.2 electron followed the gradient poorly.", "At Hf1, Hf2 and B, a coarser mesh of k-points may change the gradient by up to a quarter, or by 0.04 × 10²¹ V/m² where it is small.", "Where the asymmetry is near 1, Vzz's sign and axis say little."]}, "run_times": {"this_property": ["r²SCAN single point with electric field gradients (9 atoms, 2,662 k-points, 800 eV cutoff): 87 s on 16 vCPUs (AMD EPYC).", "r²SCAN single point with electric field gradients (9 atoms, 1,377 k-points, 800 eV cutoff): 2.6 min on 4 vCPUs (AMD EPYC).", "r²SCAN single point (9 atoms, 637 k-points): 51 s on 4 vCPUs (AMD EPYC).", "Together these used 37 vCPU-minutes."]}}